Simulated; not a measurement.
{"formula": "SmYNBr3", "space_group": "C2/m", "property": "effective masses", "method": {"name": "r²SCAN+rVV10 without spin–orbit coupling or phonons, as the bare bands' conductivity masses, averaged over each edge's carriers at 300 K", "program": "Our DFT code and BoltzTraP2 26.3.1", "known_error": "We have no test with 4f electrons in the core, and in our tests against HSE06 with spin–orbit coupling, r²SCAN's mean masses were 8% off for the electrons of 12 semiconductors and 13% off for the holes of nine, which were mostly too light."}, "notes": ["A carrier's mass is the harmonic mean over directions.", "The distance to the next band is the least at one k-point, among the states within 0.1 eV of the edge.", "Real 4f levels, which are left out, can lie within the gap, and then take the place of a band edge.", "Values are capped at 50 mₑ. A heavier mass is only rough, and the interpolation's noise can make it far too light.", "Coordinates of k are in the reciprocal axes of the conventional cell.", "The remaining notes are on the crystal's structure and ground state.", "Sm is calculated as trivalent, with its 4f electrons held in the core, so their moment and levels are left out. Its PAW file is pslibrary's, regenerated with an added f projector that was set by agreement with VASP.", "Sm's empty 4f level may really lie below the conduction band, and narrow the gap.", "The gap in r²SCAN+rVV10 is usually too narrow, unless a real 4f level lies inside it."], "values": {"electron_mass_mₑ": 1.4, "electron_masses_by_direction_mₑ": {"along b": 0.85, "at 12° from a": 1.4, "at 12° from the normal to the ab plane": 4.1}, "electron_mass_within_layers_mₑ": 1.4, "electron_density_of_states_mass_mₑ": 1.5, "effective_density_of_conduction_states_at_300_K_per_cm3": 4.5e+19, "conduction_bottom_at": "zone-boundary point k = (1, 0, 0)", "distance_to_the_next_conduction_band_eV": 1.33, "hole_mass_mₑ": 2.5, "hole_masses_by_direction_mₑ": {"along b": 0.85, "along c": "over 50", "normal to the bc plane": "over 50"}, "hole_mass_within_layers_mₑ": 1.7, "hole_density_of_states_mass_mₑ": 7.0, "effective_density_of_valence_states_at_300_K_per_cm3": 4.7e+20, "valence_top_at": "zone-boundary point k = (0.5, 0.5, 0)", "distance_to_the_next_valence_band_eV": 0.37}, "structure": {"cell": {"a": 16.862, "b": 3.911, "c": 11.082, "beta": 120.78}, "sites": [["Sm", "4i", 0.1348, 0, 0.2871], ["Y", "4i", 0.4191, 0, 0.0442], ["N", "4i", 0.4276, 0, 0.8488], ["Br", "4i", 0.0513, 0, 0.7439], ["Br", "4i", 0.2241, 0, 0.1146], ["Br", "4i", 0.3396, 0, 0.4843]], "relaxed_in": "r²SCAN+rVV10", "starting_structure": "a calculated one from the Open Quantum Materials Database"}, "ground_state": {"method": "r²SCAN+rVV10", "program": "our DFT code", "energy_above_hull_meV_per_atom": 3, "magnetic_order_without_4f_moments": "none"}, "notes_on_the_results": {"notes": ["Holes, whose edge lies at the zone-boundary point k = (0.5, 0.5, 0): 0.85 mₑ along b, 400 along c and 1500 normal to the bc plane, with a harmonic mean of 2.54. Within the layers the mass runs from 0.85 mₑ along b to 640 at 16° from the normal to the ab plane, with a harmonic mean of 1.69, or 1.67 with the heavier counted as 50. Their density-of-states mass, with all bands and valleys, is 7.02 mₑ. At the edge's own wavevector, the next band lies 0.61 eV lower. Among the states within 0.1 eV of the edge, that vertical distance falls to about 0.37 eV."]}, "run_times": {"this_property": ["Our DFT code, r²SCAN+rVV10 single point with band energies, 5 runs (12 atoms, 36 k-points): from 11 s (bands at 263 k-points) to 18 s (bands at 320 k-points) on 16 vCPUs, summing to 69 s.", "Our DFT code, r²SCAN+rVV10 single point with band energies (12 atoms, 36 k-points, bands at 1 k-point): 11 s on 4 vCPUs (Intel Xeon).", "BoltzTraP2, band interpolation and Boltzmann transport (12 atoms, 3 bands, 554 irreducible k-points): 4 s on 4 vCPUs (AMD EPYC).", "Together these used 19 vCPU-minutes."]}}